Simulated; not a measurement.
{"material": "amorphous SiO₂/largely crystalline HfO₂ with an oxide layer of 75% Sc and 25% Be", "family": "dipole layers between amorphous silica and largely crystalline hafnia", "design": {"dopant": "Be", "codopant": "Sc", "share": 75}, "added_cations_1e14_per_cm2": {"Be": 1.81, "Sc": 5.44}, "method": "Learned potentials made this structure. NEP89 quenched the two films, and PET-MAD relaxed them, and then, with every mass set to 25 u, melted the middle of the stack at 5000 K, held it at 3200 K for 4.5 ps, cooled it to 1400 K in 9 ps and then to 100 K, and relaxed it. r²SCAN at 500 eV (PAW, Γ point, dipole correction) then relaxed it for up to 12 steps, towards 0.12 eV/Å. Atoms tagged 0 stayed where the potentials put them, and those tagged 2 moved as one body. The undoped stacks' and crystalline oxides' values were calculated beforehand in the DFT code, with the same PAW files. A threshold shift is the vacuum step of a blank, which is the same stack with a layer of HfO₂, less this stack's.", "check_against_measurements": "This method missed its check: for six elements, differences between mean shifts were 0.32 V off, where 0.25 was allowed and predicting no change gives 0.44. That supports a large change's direction, and not its size. The other quantities are unchecked. No measured shift was compared for Be. Measured with Sc alone, in other stacks: −0.05 V for a whole film of its oxide, with fixed charge taken out (Adachi et al., ECS Transactions 11(4), 157, 2007).", "limits": "There is no silicon channel, gate metal or fixed charge, and the layer was put at the interface by hand. The potentials have no explicit long-range electrostatics. PET-MAD's energies favour large dipoles more than r²SCAN's do, so it probably exaggerates differences between layers. The slab's free faces can set its gap. The melt's height is fixed by an assumed volume for each oxide, which the added thickness mostly repeats.", "note": "This is one small glass. Its step scatters from glass to glass by 0.6 to 1.2 V, depending on the layer, so only the mean of many is a prediction. A state's shares are as the DFT code divides it among the atoms, and another division would give other shares.", "zero_of_the_shifts": "The blank only adds HfO₂ to HfO₂, which should shift nothing, yet its vacuum step lies 0.26 ± 0.05 V from that of the stack with no layer, for an unknown cause. So the zero of these shifts is unsure by about that much, and those from the blank were mostly more negative than the measured ones. This layer's mean shift is negative from the blank and positive from the stack with no layer, so the calculation doesn't show which way it moves a threshold.", "threshold_shift_of_all_cells_V": {"mean": -0.103, "standard_error": 0.061, "cells": 128, "mean_from_the_stack_with_no_layer": 0.162}, "r2SCAN": {"vacuum_step_hafnia_less_silica_eV": -2.876, "slab_gap_eV": 3.136, "highest_filled_state_shares": {"O": 0.95, "Si": 0.02, "Hf": 0.0, "Sc": 0.02, "Be": 0.01}, "lowest_empty_state_shares": {"O": 0.4, "Si": 0.0, "Hf": 0.57, "Sc": 0.03, "Be": 0.0}, "threshold_shift_V": 1.86, "largest_force_left_eV_per_angstrom": 0.088, "dopants": {"Be": {"effective_coordination_number": 3.24, "oxygen_bond_angstrom": 1.577, "share_of_its_oxygens_on_Si": 1.0, "share_of_its_oxygens_on_Hf": 0.0}, "Sc": {"effective_coordination_number": 4.6, "oxygen_bond_angstrom": 2.064, "share_of_its_oxygens_on_Si": 0.71, "share_of_its_oxygens_on_Hf": 0.46}}, "Si_O_Si_bridges": 36, "oxygens_on_one_Si": 24, "O_O_bonds": 0}, "structure_from_the_learned_potentials": {"cell_angstrom": [10.5, 10.5, 29.0], "elements": "O Si O O O Si Si Si Si O O Si O O O O Si O O O O O O Si O Si O O O O O Si O O O O Si O O Si O O Si O Si Si O O O Si Si Si Si O Si Si O Si O O O Si Si O O O O O O O O O O Hf O O O Hf Hf Hf O O O Hf O O O O Hf Hf Hf Hf O Hf Hf O O O O O Hf Hf O O O Hf Hf Hf O O O O O O O Hf O O O O O O O Hf O O Hf Hf Hf O O Hf O O O O Hf O O O O O O Hf Sc Sc O O O O Sc Be O O Be Sc O O Sc O O Sc O", "tags": "1001110111111100000110001101011101111010101110000101000111010000011100012222111221212111111121221122212122212222111211122112121221112211221122121111111111111111111", "positions_angstrom": [[7.611, 8.434, 11.59], [4.524, 10.298, 6.132], [1.972, 4.996, 6.678], [2.948, 0.0, 9.866], [0.41, 5.086, 13.219], [4.821, 7.715, 14.586], [3.104, 3.962, 7.248], [8.185, 6.922, 11.405], [9.692, 9.684, 14.092], [1.083, 8.644, 10.417], [8.195, 6.653, 13.027], [0.519, 0.042, 16.582], [0.386, 0.651, 10.832], [7.215, 3.378, 10.922], [4.598, 0.019, 7.77], [3.506, 0.895, 5.468], [0.924, 6.164, 7.143], [7.426, 4.479, 6.525], [9.435, 8.549, 8.842], [1.498, 4.332, 10.808], [5.349, 9.366, 10.023], [1.912, 10.171, 7.073], [0.801, 6.593, 8.712], [9.848, 1.529, 6.476], [1.804, 2.83, 13.004], [6.68, 2.571, 15.047], [3.828, 8.836, 5.908], [8.204, 1.243, 12.135], [4.62, 3.964, 6.581], [5.719, 3.545, 15.964], [3.855, 5.169, 11.452], [0.037, 7.662, 9.67], [3.237, 8.404, 8.426], [5.758, 1.264, 11.83], [5.932, 1.11, 15.066], [10.042, 2.905, 11.916], [1.67, 10.092, 10.86], [7.57, 10.186, 7.725], [6.786, 3.113, 13.516], [2.565, 8.672, 6.952], [10.236, 0.487, 13.322], [9.697, 3.078, 6.883], [6.97, 2.329, 12.104], [3.707, 4.112, 14.11], [2.703, 2.854, 14.354], [2.15, 1.126, 6.351], [9.974, 0.565, 7.789], [9.91, 5.659, 6.759], [6.497, 2.114, 7.112], [3.106, 4.217, 10.361], [7.138, 0.727, 6.541], [9.869, 1.298, 11.949], [8.919, 4.444, 7.231], [8.658, 4.427, 8.849], [4.135, 9.626, 9.054], [7.306, 4.5, 9.768], [8.079, 9.464, 14.083], [0.801, 3.902, 12.209], [6.092, 4.233, 8.727], [0.026, 8.363, 13.832], [2.488, 2.455, 7.247], [8.942, 10.105, 8.607], [6.124, 3.7, 7.184], [1.508, 7.546, 6.469], [8.492, 1.073, 5.697], [7.257, 5.935, 10.529], [8.432, 0.193, 9.985], [9.691, 6.865, 10.807], [3.309, 4.565, 8.713], [6.03, 0.002, 5.596], [0.724, 1.404, 5.619], [3.533, 2.689, 10.646], [3.712, 2.706, 21.714], [5.462, 3.823, 21.995], [0.216, 5.233, 21.513], [5.456, 5.194, 23.464], [2.028, 6.564, 19.858], [7.263, 10.494, 19.347], [5.262, 8.135, 17.797], [7.215, 1.24, 23.104], [7.213, 10.483, 21.522], [0.199, 1.378, 17.446], [1.961, 10.443, 23.476], [5.504, 2.721, 18.129], [7.21, 7.957, 21.705], [3.536, 6.81, 17.801], [1.922, 9.369, 19.923], [0.363, 9.378, 17.8], [1.998, 7.957, 18.452], [3.714, 0.254, 19.362], [0.203, 5.296, 19.341], [1.933, 2.857, 17.85], [3.701, 5.234, 21.513], [7.26, 5.231, 19.446], [8.966, 3.821, 21.998], [8.959, 5.196, 23.465], [1.941, 1.361, 19.321], [3.783, 4.129, 17.724], [8.968, 10.444, 23.474], [5.463, 10.444, 23.478], [5.46, 9.074, 22.005], [3.74, 5.425, 19.36], [3.709, 10.482, 21.521], [3.879, 1.469, 17.528], [0.215, 2.706, 21.715], [3.706, 6.485, 23.098], [1.963, 3.824, 22.001], [0.107, 0.256, 19.494], [0.214, 10.484, 21.517], [0.209, 7.958, 21.708], [5.466, 2.386, 23.524], [1.955, 7.637, 23.528], [3.558, 1.481, 14.164], [5.377, 4.036, 19.828], [5.48, 9.275, 19.685], [3.714, 1.237, 23.104], [2.068, 3.013, 15.823], [8.742, 6.485, 18.952], [8.142, 2.273, 15.715], [1.965, 2.386, 23.532], [5.46, 7.634, 23.526], [5.697, 6.494, 19.048], [5.933, 8.261, 13.635], [7.208, 6.487, 23.094], [8.949, 1.36, 19.386], [7.205, 5.232, 21.509], [3.946, 0.139, 15.692], [8.961, 9.074, 22.001], [0.215, 1.235, 23.105], [3.521, 9.328, 17.901], [7.533, 9.018, 17.781], [9.21, 7.823, 17.562], [7.217, 2.707, 21.711], [8.956, 7.636, 23.525], [9.034, 6.973, 15.894], [2.021, 4.072, 19.671], [1.958, 9.074, 22.002], [3.708, 7.957, 21.714], [0.159, 3.881, 17.888], [9.031, 4.163, 19.948], [1.959, 5.194, 23.475], [8.964, 2.387, 23.531], [7.052, 1.221, 17.709], [0.208, 6.488, 23.098], [7.313, 10.453, 15.953], [9.868, 6.537, 14.091], [3.718, 8.842, 14.917], [4.104, 6.359, 14.047], [9.054, 9.362, 19.877], [9.7, 10.136, 15.731], [8.836, 2.622, 17.699], [7.38, 8.252, 13.252], [5.437, 1.335, 19.626], [1.917, 0.052, 15.919], [3.869, 5.266, 12.951], [4.428, 5.105, 15.782], [7.25, 3.864, 18.016], [2.421, 10.283, 12.255], [3.663, 1.29, 11.946], [0.492, 6.773, 17.864], [5.578, 9.662, 16.495], [6.857, 10.153, 10.967], [5.411, 6.986, 16.018]]}, "structure_after_r2SCAN": {"cell_angstrom": [10.5, 10.5, 29.0], "elements": "O Si O O O Si Si Si Si O O Si O O O O Si O O O O O O Si O Si O O O O O Si O O O O Si O O Si O O Si O Si Si O O O Si Si Si Si O Si Si O Si O O O Si Si O O O O O O O O O O Hf O O O Hf Hf Hf O O O Hf O O O O Hf Hf Hf Hf O Hf Hf O O O O O Hf Hf O O O Hf Hf Hf O O O O O O O Hf O O O O O O O Hf O O Hf Hf Hf O O Hf O O O O Hf O O O O O O Hf Sc Sc O O O O Sc Be O O Be Sc O O Sc O O Sc O", "tags": "1001110111111100000110001101011101111010101110000101000111010000011100012222111221212111111121221122212122212222111211122112121221112211221122121111111111111111111", "positions_angstrom": [[7.838, 8.342, 11.525], [4.524, 10.298, 6.132], [1.972, 4.996, 6.678], [2.948, 0.026, 9.819], [0.746, 4.994, 13.309], [5.213, 7.638, 14.435], [3.104, 3.962, 7.248], [8.314, 6.802, 11.402], [10.107, 9.534, 14.006], [1.102, 8.63, 10.405], [8.387, 6.589, 13.037], [1.078, -0.086, 16.418], [0.459, 0.63, 10.802], [7.358, 3.236, 10.815], [4.598, 0.019, 7.77], [3.506, 0.895, 5.468], [0.924, 6.164, 7.143], [7.426, 4.479, 6.525], [9.435, 8.549, 8.842], [1.698, 4.255, 10.86], [5.29, 9.433, 10.122], [1.912, 10.171, 7.073], [0.801, 6.593, 8.712], [9.848, 1.529, 6.476], [2.153, 2.756, 13.008], [7.217, 2.532, 14.925], [3.828, 8.836, 5.908], [8.436, 1.18, 12.183], [4.62, 3.964, 6.581], [6.276, 3.488, 15.878], [4.098, 5.12, 11.346], [0.05, 7.658, 9.655], [3.237, 8.404, 8.426], [5.981, 1.192, 11.839], [6.472, 1.069, 14.974], [10.292, 2.86, 12.066], [1.719, 10.058, 10.841], [7.57, 10.186, 7.725], [7.155, 3.12, 13.418], [2.565, 8.672, 6.952], [10.529, 0.414, 13.317], [9.697, 3.078, 6.883], [7.202, 2.246, 12.047], [4.243, 3.984, 13.932], [3.233, 2.734, 14.206], [2.15, 1.126, 6.351], [9.974, 0.565, 7.789], [9.91, 5.659, 6.759], [6.497, 2.114, 7.112], [3.272, 4.164, 10.328], [7.138, 0.727, 6.541], [10.072, 1.268, 12.004], [8.919, 4.444, 7.231], [8.658, 4.427, 8.849], [4.135, 9.626, 9.054], [7.323, 4.445, 9.757], [8.498, 9.29, 14.046], [1.092, 3.812, 12.285], [6.092, 4.233, 8.727], [0.416, 8.22, 13.688], [2.488, 2.455, 7.247], [8.942, 10.105, 8.607], [6.124, 3.7, 7.184], [1.508, 7.546, 6.469], [8.492, 1.073, 5.697], [7.299, 5.828, 10.617], [8.414, 0.181, 9.982], [9.792, 6.75, 10.773], [3.309, 4.565, 8.713], [6.03, 0.002, 5.596], [0.724, 1.404, 5.619], [3.748, 2.638, 10.576], [4.386, 2.535, 21.525], [6.136, 3.652, 21.806], [0.889, 5.062, 21.324], [6.129, 5.022, 23.275], [2.692, 6.408, 19.671], [7.892, 10.354, 19.17], [5.902, 7.988, 17.57], [7.888, 1.069, 22.915], [7.886, 10.312, 21.334], [0.775, 1.241, 17.298], [2.635, 10.272, 23.287], [6.137, 2.589, 17.957], [7.883, 7.786, 21.516], [4.167, 6.62, 17.591], [2.585, 9.191, 19.744], [1.02, 9.246, 17.629], [2.646, 7.791, 18.257], [4.37, 0.076, 19.184], [0.842, 5.153, 19.157], [2.58, 2.705, 17.712], [4.374, 5.062, 21.324], [7.916, 5.084, 19.268], [9.639, 3.65, 21.809], [9.632, 5.025, 23.276], [2.583, 1.186, 19.15], [4.404, 3.955, 17.604], [9.641, 10.273, 23.286], [6.136, 10.273, 23.289], [6.133, 8.903, 21.816], [4.399, 5.275, 19.179], [4.383, 10.311, 21.332], [4.512, 1.302, 17.36], [0.888, 2.535, 21.526], [4.379, 6.314, 22.91], [2.636, 3.653, 21.812], [0.749, 0.115, 19.313], [0.888, 10.313, 21.328], [0.882, 7.787, 21.519], [6.14, 2.215, 23.335], [2.628, 7.466, 23.339], [4.038, 1.342, 13.966], [6.041, 3.884, 19.66], [6.106, 9.12, 19.524], [4.387, 1.066, 22.915], [2.723, 2.935, 15.72], [9.408, 6.354, 18.875], [8.702, 2.275, 15.541], [2.639, 2.215, 23.343], [6.134, 7.463, 23.337], [6.354, 6.33, 18.816], [6.211, 8.368, 13.465], [7.881, 6.316, 22.905], [9.576, 1.195, 19.236], [7.879, 5.061, 21.32], [4.496, 0.042, 15.514], [9.634, 8.903, 21.812], [0.888, 1.064, 22.916], [4.168, 9.161, 17.736], [8.074, 8.867, 17.644], [9.819, 7.737, 17.509], [7.89, 2.536, 21.522], [9.629, 7.465, 23.336], [9.5, 6.857, 15.885], [2.67, 3.907, 19.523], [2.632, 8.903, 21.813], [4.381, 7.786, 21.525], [0.815, 3.753, 17.716], [9.689, 3.993, 19.76], [2.633, 5.023, 23.286], [9.637, 2.216, 23.342], [7.702, 1.083, 17.539], [0.882, 6.317, 22.909], [7.842, 10.344, 15.804], [10.143, 6.44, 14.022], [4.094, 8.685, 14.921], [4.532, 6.271, 13.898], [9.722, 9.176, 19.664], [10.216, 9.961, 15.65], [9.465, 2.489, 17.507], [7.689, 8.19, 13.18], [6.086, 1.18, 19.448], [2.466, 0.019, 15.75], [4.269, 5.172, 12.82], [4.927, 4.994, 15.61], [7.893, 3.712, 17.858], [2.53, 10.217, 12.204], [3.892, 1.104, 11.706], [1.103, 6.648, 17.709], [6.142, 9.515, 16.262], [6.936, 10.027, 11.004], [5.956, 6.872, 15.775]]}, "run_times": ["melt and quench of 2 cells with the learned potential PET-MAD, 64 runs (163 atoms): 2,626 to 5,977 s each on 4 vCPUs (AMD EPYC, Intel Xeon).", "r²SCAN relaxation, 128 runs (163 atoms): 97 to 1,027 s each on 16 vCPUs (AMD EPYC, Intel Xeon).", "HSE06 single point, 4 runs (163 atoms): 608 to 987 s each on 16 vCPUs (AMD EPYC, Intel Xeon)."]}